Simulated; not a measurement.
{"formula": "Cs2ReBr2Cl4", "space_group": "I4/mmm", "property": "electric field gradients and quadrupole couplings", "method": {"name": "r²SCAN+rVV10", "program": "dft", "known_error": "In our tests on 74 crystals, none a known magnet or with a U, 83 quadrupole couplings lay typically 10% from the measured ones, but small ones can be far off, and in four salts with nearly degenerate d orbitals Fe's Mössbauer splittings were mostly 1.6 to 3 times too large."}, "notes": ["The gradients are for atoms at rest. Vzz is the tensor's principal value of largest size. A coupling is the size of eQVzz/h, for the isotope's tabulated quadrupole moment Q (Stone, IAEA, INDC(NDS)-0833, 2021). The gradients are calculated with harder PAW data than usual, which can change the gradients at elements other than Re by about a tenth.", "Spin–orbit coupling is left out, which can move the gradients at and beside Re. In our tests it moved some heavy elements' by next to nothing, and Bi's in Bi₂Se₃ by over half.", "The gradients are those of the magnetic state, whose order, uneven filling of the orbitals or slight distortion can give a site a gradient or an asymmetry that the structure's symmetry forbids. Where it makes a site's atoms differ, the largest is given. An NQR line leaves out the hyperfine field of that order, which would split it.", "The remaining notes are on the crystal's structure and ground state.", "Without a U, the gap in r²SCAN+rVV10 of a compound with moments on an open d shell can be several times too narrow.", "With spin–orbit coupling a gap in r²SCAN+rVV10 is usually too narrow, so it needn't be nearer the real one than the gap without.", "The magnetic orders were compared without spin–orbit coupling, which is strong on Re, and can change which is lowest.", "r²SCAN+rVV10 can choose the wrong magnetic order, or give one to a crystal that really has none."], "values": {"sites": {"Cs": {"Vzz_1e21_V_per_m2": 1.26, "asymmetry": 0.0, "isotope": "133Cs", "quadrupole_coupling_size_MHz": 0.105, "highest_NQR_line_MHz": 0.022}, "Re": {"Vzz_1e21_V_per_m2": 6.51, "asymmetry": 0.0, "Vzz_axis": "along c (towards a neighbouring Br)", "isotope": "187Re", "quadrupole_coupling_size_MHz": 305, "highest_NQR_line_MHz": 91.6}, "Br": {"Vzz_1e21_V_per_m2": 32.4, "asymmetry": 0.0, "isotope": "79Br", "quadrupole_coupling_size_MHz": 242, "highest_NQR_line_MHz": 121}, "Cl": {"Vzz_1e21_V_per_m2": 14.3, "asymmetry": 0.03, "isotope": "35Cl", "quadrupole_coupling_size_MHz": 28.3, "highest_NQR_line_MHz": 14.2}}}, "structure": {"cell": {"a": 7.41, "c": 10.063}, "sites": [["Cs", "4d", 0, 0.5, 0.25], ["Re", "2a", 0, 0, 0], ["Br", "4e", 0, 0, 0.2507], ["Cl", "8h", 0.226, 0.226, 0]], "relaxed_in": "r²SCAN+rVV10", "starting_structure": "a calculated one from the Alexandria database"}, "ground_state": {"method": "r²SCAN+rVV10", "program": "dft", "energy_above_hull_meV_per_atom": 2, "magnetic_order": "antiferromagnetic"}, "notes_on_the_results": {"notes": ["By Löwdin's projections, Re's d orbitals hold 5.32 electrons, and dxy + dx²−y² − (dxz + dyz)/2 − dz² is −0.06, with z along the axis of Vzz. These counts move charge from anions to cations, so they compare only between sites with like neighbours, and to about 0.03 electron. A positive imbalance makes Vzz more positive, but uneven p orbitals, which aren't counted, often outweigh it."]}, "run_times": {"this_property": ["r²SCAN+rVV10 single point with electric field gradients (18 atoms, 72 k-points, spin-polarised, 800 eV cutoff): 57 s on 16 vCPUs (Intel Xeon).", "r²SCAN+rVV10 single point (18 atoms, 72 k-points, spin-polarised): 15 s on 16 vCPUs (AMD EPYC).", "Together these used 19 vCPU-minutes."]}}